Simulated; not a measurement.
{"formula": "Cr(BF4)Cl", "space_group": "C2/m", "property": "magnetic ground state among collinear orders", "method": {"name": "r²SCAN+U+rVV10 (U = 1 eV on Cr)", "program": "dft", "known_error": "On oxides and halides with a U in our tests, it told rightly whether a magnet has a net moment or is an antiferromagnet in 158 of 184, missed measured ordered moments by 0.3 μB on average, and gave an order to 10 of 11 that really have none. Its competing phases and elements may have used any of our builds. Put on one zero, their energies agreed within 0.13 meV per atom in nine of ten, but about one magnetic run in fifty ended in another state."}, "notes": ["The moments are spins alone, and a site's is that within a sphere whose radius is about 0.4 of its atom's shortest bond.", "In our tests on five chlorides and bromides, the gap in r²SCAN with a U was up to 1.5 eV too narrow. We have tested no fluoride, whose gap may be several eV too narrow."], "caution": "Some of these results are doubtful; see the notes after them.", "structure": {"cell": {"a": 9.12, "b": 7.062, "c": 7.453, "beta": 120.41}, "sites": [["Cr", "4i", 0.2048, 0, 0.1784], ["B", "4i", 0.3883, 0, 0.7027], ["Cl", "4i", 0.0512, 0, 0.8156], ["F", "4i", 0.3521, 0, 0.492], ["F", "4i", 0.4288, 0, 0.1721], ["F", "8j", 0.1755, 0.3388, 0.26]], "relaxed_in": "r²SCAN+U+rVV10 (U = 1 eV on Cr)", "starting_structure": "a calculated one from the Alexandria database"}, "values": {"magnetic_order": "antiferromagnetic", "kind_of_order_is_decided_in_this_method": true, "net_moment_μB_per_formula_unit": 0.0, "site_moments_μB": {"Cr": [3.15, -3.15]}, "list_of_orders": [{"order": "spins opposed in all of the Cr–Cr pairs at 3.37 Å, half at 4.74 Å and none at 5.06 Å", "energy_meV_per_magnetic_atom": -4.8}, {"order": "spins opposed in all of the Cr–Cr pairs at 3.37 Å, none at 4.74 Å and none at 5.06 Å", "energy_meV_per_magnetic_atom": -4.7}, {"order": "spins opposed in all of the Cr–Cr pairs at 3.37 Å, half at 4.74 Å and all at 5.06 Å", "energy_meV_per_magnetic_atom": -4.7}, {"order": "spins opposed in all of the Cr–Cr pairs at 3.37 Å, all at 4.74 Å and none at 5.06 Å", "energy_meV_per_magnetic_atom": -4.7}, {"order": "the ground state's order (spins opposed in all of the Cr–Cr pairs at 3.37 Å, all at 4.74 Å and all at 5.06 Å)", "energy_meV_per_magnetic_atom": -4.6}, {"order": "parallel spins", "energy_meV_per_magnetic_atom": 0}]}, "ground_state": {"method": "r²SCAN+U+rVV10", "program": "dft", "energy_above_hull_meV_per_atom": 29}, "notes_on_the_results": {"notes": ["By their coarse meshes of k-points, the list's energies can be several meV off.", "Started from a learned potential's guess instead, DFT relaxes the crystal into another form, with space group C2/m and 14.23 Å³ per atom, which is 18 meV per atom lower, and which the energy above the hull doesn't count. That form is antiferromagnetic, with moments of up to 3.17 μB within atomic spheres.", "Spins are opposed in all of the Cr–Cr pairs at 3.31 Å and in all at 4.74 Å. The spins form alternating (001) layers, 2.3 to 4.1 Å apart.", "This is the lowest state found from 12 collinear starts. The list's distances and energies, per Cr, are from rougher runs with fewer k-points, on the structure relaxed from parallel spins. With the two compared states relaxed and with the full k-points, this state lies 6.8 meV per Cr below parallel spins. The order that is lowest in the list has no final run to set against this one, so the pattern of the opposed spins is in doubt. The list leaves out further states, from −4.6 up.", "The electrons with a U may settle in several states, and this is the lowest that a search found in this cell."]}}